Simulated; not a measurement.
{"formula": "CaSb2P", "space_group": "P4mm", "property": "optical response and colour of a metal", "method": {"name": "r²SCAN+rVV10", "program": "dft", "known_error": "In our tests on 21 metals, its reflectance near 633 nm missed the measured one by 4 percentage points in the median, but by 19 to 28 in copper, TiN and AuAl₂, and in an earlier test by 38 in VN."}, "notes": ["The spectrum is that of independent particles, without local fields or spin–orbit coupling. The free electrons' damping isn't calculated, but taken as 0.1 eV. The transitions between bands are smeared by 0.1 eV, and their lifetimes, which would smooth peaks and dips, are left out.", "A reflectance is a flat surface's at normal incidence, and the colour is that of its mirror reflection in daylight. They and ε are means over polarisations. The film is free-standing and has that mean ε, and the sunlight is AM1.5G. The sphere is far smaller than the wavelength, and a value for a range is a mean over photon energy. The dip is the lowest clear local minimum from 390 to 750 nm, and its place is only rough.", "The lowest plasmon is taken as the first energy at which ε₁ rises through zero with an ε₂ under 2, or under 5 if that zero is sharp. The strongest peak of energy loss can lie far higher. Over 8 eV ε₁ often grazes zero, so the plasmon can be many eV wide, and another zero could have counted. Its energy hasn't been tested against measurement."], "values": {"unscreened_plasma_energy_of_free_electrons_eV": 4.72, "least_unscreened_plasma_energy_over_polarisations_eV": 1.27, "polarisation_of_plasmon_and_onset": "across c", "lowest_plasmon_eV": 15.09, "interband_onset_eV": null, "reflectance_percent": {"450 nm": 45, "550 nm": 40, "633 nm": 36, "650 nm": 38}, "permittivity_at_633_nm": {"ε1": 4.7, "ε2": 7.0}, "dip_in_reflectance": {"wavelength_nm": 620, "reflectance_percent": 35}, "interband_ε2": {"0.5 eV": 16, "0.75 eV": 11, "1 eV": 12, "1.25 eV": 7.3, "1.5 eV": 6.2, "2 eV": 6.9, "3 eV": 11, "5 eV": 9.6}, "colour_CIELAB": {"L*": 69, "a*": -3, "b*": -6, "C*": 6}, "sunlight_absorbed_by_an_opaque_piece_percent": 50, "daylight_through_a_10_nm_film_percent": 42, "width_of_hyperbolic_range_eV": 1.01, "absorption_of_a_small_sphere_in_water_um2_per_um3": {"400 to 700 nm": 15, "700 to 1350 nm": 7.2}, "mean_interband_ε2_from_800_to_2500_nm": 10}, "structure": {"cell": {"a": 4.103, "c": 6.628}, "sites": [["Ca", "1a", 0, 0, 0], ["Sb", "1a", 0, 0, 0.4933], ["Sb", "1b", 0.5, 0.5, 0.636], ["P", "1b", 0.5, 0.5, 0.0056]], "relaxed_in": "r²SCAN+rVV10", "starting_structure": "a calculated one from the Alexandria database"}, "ground_state": {"method": "r²SCAN+rVV10", "program": "dft", "energy_above_hull_meV_per_atom": 96, "magnetic_order": "none"}, "notes_on_the_results": {"notes": ["The free electrons' plasma energy is 4.72 eV (5.7 across c and 1.3 along c). The plasmon is given for light polarised across c, where the crystal conducts best. That polarisation's ε₁ first rises through zero at 1.93 eV, but with an ε₂ of 8.6 that is too damped to count as a plasmon. The lowest zero that is sharp, or has little loss, is the plasmon at 15.09 eV.", "Up to 8 eV, the mean ε₂ of the transitions between bands has local peaks of 13 at 3.3 eV and 11 at 4.6 eV. For light polarised across c, the ε₂ of the transitions between bands is already over 1 at 0.3 eV, the lowest energy that is looked at, so no onset is given. A clear window, in which it stays under 1 just above the plasmon, is looked for only where the plasmon lies under 5 eV.", "At 633 nm, depending on the polarisation, it reflects 38% across c and 32% along c, a contrast of 6 points.", "Between 0.5 and 5 eV, a small sphere of it in water absorbs with its most prominent peak at 1.88 eV, where its cross-section for each volume is 15 μm² per μm³ and ε is −0.94 + 8.8i for the polarisation that absorbs most. By 5 eV that cross-section has risen further, to 53. The sphere's plasmon needs ε₁ near −3.5 and a small ε₂.", "From 0.40 eV to 1.41 eV the crystal is hyperbolic: ε₁ is negative for one polarisation and positive for another, and in both larger in size than ε₂. The loss matters least at 0.46 eV, where ε is −129 + 56i across c and 5.3 + 2.2i along c. Its lower end is set by the positive ε₁, and just beyond it ε is 2.5 + 2.9i along c. Its upper end is set by the negative ε₁, and just beyond it ε is −8.0 + 8.1i across c."]}, "run_times": {"this_property": ["r²SCAN+rVV10 single point with independent-particle optics (4 atoms, 512 k-points, 60 bands, k·p interpolation between the k-points): 82 s on 4 vCPUs (Intel Xeon)."]}}